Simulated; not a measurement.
{"formula": "Li2PoS3", "space_group": "P2_1/c", "property": "relaxed structure and formation energy", "method": {"name": "r²SCAN", "program": "our DFT code", "known_error": "On compounds other than oxides and halides in our tests, it missed measured formation enthalpies by 0.06 eV per atom and volumes by 1.6% on average."}, "notes": ["A learned potential took the relaxation's first steps, and DFT finished it. No distortion of lower symmetry was looked for, except any that an order of spins or orbitals brings, so the crystal may be unstable against one.", "The values with spin–orbit coupling rest on a further run, with no atom moved. All the others leave it out. In our tests on six compounds, our DFT code and VASP differed by 0.01 eV per atom on average in the coupling's effect on the formation energy.", "The hull is built from a list of measured and predicted phases of these elements, in the same method. Most of those were relaxed by a learned potential and then loosely by DFT, which in a few left the potential's cell as it was.", "Without spin–orbit coupling, which lowers free atoms of Tl, Pb, Bi and Po, the cohesive energy is too high.", "The density takes Po's mass number as 209.", "A label such as Li1 counts that element's sites, in the structure's order.", "Our list of phases has no other structure of this formula, so none was compared.", "Nearly all the compounds of Po from which the hull is built are copies of like elements' compounds, so a missing competing phase is likelier than usual.", "Polonium has no stable isotope, so this crystal is radioactive.", "Its two gaps alone don't show whether spin–orbit coupling has inverted the bands.", "Without spin–orbit coupling, the gap in r²SCAN of a compound of Pb, Bi or Po can be far wider than the real one, as it is in PbTe and Bi₂Te₃.", "With spin–orbit coupling a gap in r²SCAN is usually too narrow, unless the bands are inverted, so it needn't be nearer the real one than the gap without."], "structure": {"cell": {"a": 5.404, "b": 11.68, "c": 7.892, "beta": 91.13}, "sites": [["Li", "4e", 0.2416, 0.095, 0.3836], ["Li", "4e", 0.2538, 0.7288, 0.3453], ["Po", "4e", 0.2666, 0.0813, 0.8304], ["S", "4e", 0.2391, 0.2512, 0.1305], ["S", "4e", 0.2547, 0.575, 0.121], ["S", "4e", 0.2624, 0.5961, 0.6174]], "relaxed_in": "r²SCAN", "before_relaxation": {"source": "a guess, made by putting other elements into another crystal's structure, with its cell estimated from like compounds, by learned potentials and a fit to DFT's volumes", "space_group": "P2_1/c", "cell": {"a": 5.436, "b": 11.674, "c": 7.962, "beta": 91.76}, "sites": [["Li", "4e", 0.2373, 0.1011, 0.3945], ["Li", "4e", 0.2609, 0.7275, 0.3351], ["Po", "4e", 0.265, 0.0789, 0.8319], ["S", "4e", 0.2244, 0.2495, 0.1416], ["S", "4e", 0.2581, 0.5732, 0.1171], ["S", "4e", 0.2758, 0.6047, 0.609]]}}, "values": {"formation_energy_eV_per_atom": -0.799, "energy_above_hull_meV_per_atom": 0, "cohesive_energy_eV_per_atom": 3.16, "band_gap_eV": 0.9, "gap_is_direct": true, "least_direct_gap_eV": 0.9, "density_g_per_cm3": 4.26, "volume_Å3_per_atom": 20.75, "magnetic_order": "none", "formation_energy_with_spin_orbit_eV_per_atom": -0.735, "band_gap_with_spin_orbit_eV": 0.57, "least_direct_gap_with_spin_orbit_eV": 0.6, "dimensions_of_bonding": 3, "is_polar": false, "nearest_neighbours_Å": {"Po–S": 2.46, "Li–S": 2.52}, "neighbours": {"Li1": "6 S (5 at 2.65 to 2.73 and 1 at 3.07 Å) [LiS₆ octahedron, uneven bonds, angles 83 to 95°]", "Li2": "6 S (5 at 2.52 to 2.76 and 1 at 3.16 Å) [LiS₆ octahedron, uneven bonds, angles 82 to 99°]", "Po": "6 S (3 at 2.46 to 2.58 and 3 at 2.90 to 3.10 Å) [PoS₆ octahedron, uneven bonds, angles 78 to 100°]", "S1": "2 Po at 2.52 and 3.10 Å and 4 Li at 2.65 to 2.76 Å", "S2": "1 Po at 2.46 Å and 5 Li (4 at 2.52 to 2.73 and 1 at 3.16 Å)", "S3": "3 Po (1 at 2.58, 1 at 2.90 and 1 at 3.07 Å) and 3 Li (1 at 2.65, 1 at 2.72 and 1 at 3.07 Å)"}, "shortest_distances_of_other_pairs_Å": {"Li–Po": 3.53, "Li–Li": 3.56}, "lowest_mixture_of_other_formulas": [{"formula": "Li2S", "space_group": "Fm-3m", "share_of_atoms": 0.5, "formation_energy_eV_per_atom": -1.511, "structure_is_from": "the Materials Project"}, {"formula": "S", "share_of_atoms": 0.333}, {"formula": "Po", "space_group": "P3_221", "share_of_atoms": 0.167, "formation_energy_eV_per_atom": -0.033, "lies_below_the_elements_reference": true, "structure_is_by_analogy": true}], "energy_above_that_mixture_meV_per_atom": -38}, "notes_on_the_results": {"notes": ["Through its 6 S, Li1 shares edges with 7 Li and 5 Po, and corners with 6 Li (Li–S–Li 169 to 179°). Through its 6 S, Li2 shares edges with 7 Li and 5 Po, and corners with 4 Li (Li–S–Li 166 to 178°) and 2 Po. Through its 6 S, Po shares edges with 10 Li and 2 Po, and corners with 2 Li and 4 Po (Po–S–Po 161 to 167°).", "The formation energy is relative to bcc Li, simple cubic Po and orthorhombic S₈.", "The relaxed crystal is itself among the listed phases, one built by analogy with a form of Li₂TeS₃.", "No moments survive from a start with parallel spins.", "The band gap is direct, at the zone-boundary point k = (0.5, 0, 0). Here k is in the reciprocal axes of the conventional cell."]}, "run_times": {"relaxation_and_ground_state": ["The learned potential PET-MAD, first guess at the structure, which DFT may not use (24 atoms): 13 s on 4 vCPUs (AMD EPYC).", "Our DFT code, r²SCAN single point, 2 runs (24 atoms): 9 s (80 k-points) and 29 s (24 k-points, spin-polarised) on 16 vCPUs.", "Our DFT code, r²SCAN single point (24 atoms, 12 k-points): 8 s on 4 vCPUs (AMD EPYC).", "Our DFT code, r²SCAN relaxation (24 atoms, 24 k-points, 16 steps): 2.5 min on 16 vCPUs (Intel Xeon).", "Our DFT code, r²SCAN single point with band energies, 2 runs (24 atoms, 24 k-points): 6 s (bands at 10 k-points) and 17 s (bands at 80 k-points) on 16 vCPUs (AMD EPYC).", "Our DFT code, r²SCAN single point with band energies (24 atoms, 24 k-points, bands at 5 k-points): 16 s on 4 vCPUs (AMD EPYC).", "Our DFT code, r²SCAN+SOC single point with band energies, 2 runs (24 atoms, 12 k-points): 52 s (bands at 12 k-points) and 32 min (with a search for the band edges over many further k-points) on 16 vCPUs.", "Together these used 9.8 vCPU-hours."]}}